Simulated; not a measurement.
{"formula": "MgTaPt2", "space_group": "P4/mmm", "property": "relaxed structure and formation energy", "method": {"name": "r²SCAN", "program": "our DFT code", "known_error": "On alloys and other crystals with few anions or none in our tests, it missed measured formation enthalpies by 0.05 eV per atom and volumes by 1.5% on average. Its competing phases and elements may have used any of our builds. Put on one zero, their energies agreed within 0.13 meV per atom in nine of ten, but about one magnetic run in fifty ended in another state."}, "notes": ["A learned potential took the relaxation's first steps, and DFT finished it. No distortion of lower symmetry was looked for, except any that an order of spins or orbitals brings, so the crystal may be unstable against one.", "The values with spin–orbit coupling rest on a further run, with no atom moved. All the others leave it out. In our tests on six compounds, our DFT code and VASP differed by 0.01 eV per atom on average in the coupling's effect on the formation energy.", "The hull is built from a list of measured and predicted phases of these elements, in the same method. Most of those were relaxed by a learned potential and then loosely by DFT, which in a few left the potential's cell as it was.", "In our tests the cohesive energies of 22 transition metals missed by 0.4 eV per atom on average, and a compound carries its elements' errors in proportion.", "The states at the Fermi level are averaged over about 0.1 eV.", "The formation energy is relative to hcp Mg, bcc Ta and fcc Pt.", "Our list of phases has no other structure of this formula, so none was compared."], "caution": "Some of these results are doubtful; see the notes after them.", "values": {"formation_energy_eV_per_atom": -0.801, "energy_above_hull_meV_per_atom": 0, "cohesive_energy_eV_per_atom": 6.06, "band_gap_eV": 0.0, "states_at_fermi_level_per_eV_per_atom": 0.34, "unenhanced_sommerfeld_coefficient_mJ_per_K2_per_mol_of_atoms": 0.79, "density_g_per_cm3": 15.62, "volume_Å3_per_atom": 15.83, "magnetic_order": "none", "list_of_orders": [{"order": "parallel spins", "energy_meV_per_magnetic_atom": -4.2}, {"order": "no moments", "energy_meV_per_magnetic_atom": 0}], "formation_energy_with_spin_orbit_eV_per_atom": -0.78, "band_gap_with_spin_orbit_eV": 0.0, "states_at_fermi_level_with_spin_orbit_per_eV_per_atom": 0.36, "dimensions_of_bonding": 3, "is_polar": false, "nearest_neighbours_Å": {"Mg–Pt": 2.78, "Ta–Pt": 2.8}, "neighbours": {"Mg": "8 Pt at 2.78 Å and 4 Mg at 2.88 Å [cuboctahedron]", "Ta": "8 Pt at 2.80 Å and 4 Ta at 2.88 Å [cuboctahedron]", "Pt": "4 Mg at 2.78 Å, 4 Ta at 2.80 Å and 4 Pt at 2.88 Å [cuboctahedron]"}, "shortest_distances_of_other_pairs_Å": {"Mg–Ta": 3.82}, "lowest_mixture_of_other_formulas": [{"formula": "MgPt", "space_group": "P4/mmm", "share_of_atoms": 0.5, "formation_energy_eV_per_atom": -0.912, "structure_is_by_analogy": true}, {"formula": "TaPt", "space_group": "P4/mmm", "share_of_atoms": 0.5, "formation_energy_eV_per_atom": -0.69, "structure_is_by_analogy": true}], "energy_above_that_mixture_meV_per_atom": 0}, "structure": {"cell": {"a": 2.877, "c": 7.647}, "sites": [["Mg", "1a", 0, 0, 0], ["Ta", "1b", 0, 0, 0.5], ["Pt", "2h", 0.5, 0.5, 0.2475]], "relaxed_in": "r²SCAN", "before_relaxation": {"source": "a calculated one from the Alexandria database", "space_group": "P4/mmm", "cell": {"a": 2.897, "c": 7.723}, "sites": [["Mg", "1a", 0, 0, 0], ["Ta", "1b", 0, 0, 0.5], ["Pt", "2h", 0.5, 0.5, 0.249]]}}, "notes_on_the_results": {"notes": ["The relaxed crystal is itself among the listed phases, one from Alexandria.", "This is the lowest state found from seven collinear starts. The list's distances and energies, per Ta, are from rougher runs with fewer k-points, on the structure relaxed from parallel spins. The differences below zero are too small for those runs to tell, and the lowest had no final run."]}, "run_times": {"relaxation_and_ground_state": ["The learned potential PET-MAD, first guess at the structure, which DFT may not use (4 atoms): 14 s on 4 vCPUs (Intel Xeon).", "Our DFT code, r²SCAN single point, 10 runs: from 5 s (4 atoms, 486 k-points, light settings) to 27 s (8 atoms, 288 k-points, spin-polarised, light settings) on 4 vCPUs, summing to 2.0 min.", "Our DFT code, r²SCAN relaxation (4 atoms, 588 k-points, 5 steps): 8 s on 4 vCPUs (AMD EPYC).", "Our DFT code, r²SCAN relaxation (4 atoms, 3,072 k-points, 5 steps): 9 s on 16 vCPUs (AMD EPYC).", "Our DFT code, r²SCAN single point with band energies (4 atoms, 726 k-points, bands at 288 k-points): 9 s on 4 vCPUs (AMD EPYC).", "Our DFT code, r²SCAN single point with density of states (4 atoms, 2,250 k-points): 15 s on 4 vCPUs (AMD EPYC).", "Our DFT code, r²SCAN+SOC single point with density of states (4 atoms, 2,250 k-points): 12 s on 16 vCPUs (AMD EPYC).", "Together these used 17 vCPU-minutes."]}}